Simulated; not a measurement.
{"formula": "Ca2AuZn3", "space_group": "Fmmm", "property": "relaxed structure and formation energy", "method": {"name": "r²SCAN", "program": "dft", "known_error": "On alloys and other crystals with few anions or none in our tests, it missed measured formation enthalpies by 0.05 eV per atom and volumes by 1.5% on average. Its competing phases and elements may have used any of our builds. Put on one zero, their energies agreed within 0.13 meV per atom in nine of ten, but about one magnetic run in fifty ended in another state."}, "notes": ["A learned potential took the relaxation's first steps, and DFT finished it. No distortion of lower symmetry was looked for, except any that an order of spins or orbitals brings, so the crystal may be unstable against one.", "The values with spin–orbit coupling rest on a further run, with no atom moved. All the others leave it out.", "The hull is built from a list of measured and predicted phases of these elements, in the same method. Most of those were relaxed by a learned potential and then loosely by DFT, which in a few left the potential's cell as it was.", "In our tests the cohesive energies of 22 transition metals missed by 0.4 eV per atom on average, and a compound carries its elements' errors in proportion.", "The states at the Fermi level are averaged over about 0.1 eV.", "A label such as Ca1 counts that element's sites, in the structure's order.", "The formation energy is relative to fcc Ca, fcc Au and hcp Zn."], "values": {"formation_energy_eV_per_atom": -0.457, "energy_above_hull_meV_per_atom": 31, "cohesive_energy_eV_per_atom": 2.46, "band_gap_eV": 0.0, "states_at_fermi_level_per_eV_per_atom": 0.46, "unenhanced_sommerfeld_coefficient_mJ_per_K2_per_mol_of_atoms": 1.08, "density_g_per_cm3": 6.03, "volume_Å3_per_atom": 21.7, "magnetic_order": "none", "formation_energy_with_spin_orbit_eV_per_atom": -0.466, "band_gap_with_spin_orbit_eV": 0.0, "states_at_fermi_level_with_spin_orbit_per_eV_per_atom": 0.45, "dimensions_of_bonding": 3, "is_polar": false, "nearest_neighbours_Å": {"Zn–Zn": 2.53, "Au–Zn": 2.6, "Ca–Au": 3.17}, "neighbours": {"Ca1": "4 Au at 3.20 Å, 8 Zn (4 at 3.20 and 4 at 3.21 Å) and 2 Ca at 3.79 Å", "Ca2": "2 Au at 3.17 Å, 10 Zn (2 at 3.18 and 8 at 3.19 Å) and 1 Ca at 3.71 Å", "Au": "3 Zn (1 at 2.60 and 2 at 2.61 Å) and 6 Ca (2 at 3.17 and 4 at 3.20 Å)", "Zn1": "2 Zn at 2.53 Å, 1 Au at 2.60 Å and 6 Ca (2 at 3.18 and 4 at 3.21 Å)", "Zn2": "2 Zn at 2.53 Å, 1 Au at 2.61 Å and 6 Ca (4 at 3.19 and 2 at 3.20 Å)"}, "lowest_mixture_of_other_formulas": [{"formula": "CaZn2", "space_group": "Imma", "share_of_atoms": 0.5, "formation_energy_eV_per_atom": -0.318, "structure_is_from": "the Materials Project"}, {"formula": "CaAuZn", "space_group": "Pnma", "share_of_atoms": 0.5, "formation_energy_eV_per_atom": -0.66, "structure_is_by_analogy": true}], "energy_above_that_mixture_meV_per_atom": 31}, "structure": {"cell": {"a": 7.581, "b": 8.931, "c": 15.387}, "sites": [["Ca", "8f", 0.25, 0.25, 0.25], ["Ca", "8g", 0.2445, 0, 0], ["Au", "8i", 0, 0, 0.1667], ["Zn", "8i", 0, 0, 0.3358], ["Zn", "16m", 0, 0.2463, 0.4177]], "relaxed_in": "r²SCAN", "before_relaxation": {"source": "a calculated one from the Alexandria database", "space_group": "Fmmm", "cell": {"a": 7.544, "b": 9.052, "c": 15.642}, "sites": [["Ca", "8f", 0.25, 0.25, 0.25], ["Ca", "8g", 0.2446, 0, 0], ["Au", "8i", 0, 0, 0.1665], ["Zn", "8i", 0, 0, 0.3355], ["Zn", "16m", 0, 0.2465, 0.4177]]}}, "notes_on_the_results": {"notes": ["Another structure of this formula, one from OQMD in space group Cm, lies 21 meV per atom below the crystal. That structure has a formation energy of −0.478 eV per atom and 20.9 Å³ per atom, and is listed with 6 atoms in its primitive cell. On its own mesh of k-points, that structure's gap is zero in r²SCAN.", "No lower state came from starting with parallel or opposed spins."]}, "run_times": {"relaxation_and_ground_state": ["The learned potential PET-MAD, first guess at the structure, which DFT may not use (12 atoms): 13 s on 4 vCPUs (Intel Xeon).", "r²SCAN single point, 7 runs (12 atoms): from 20 s (144 k-points, light settings) to 42 s (128 k-points, spin-polarised, light settings) on 4 vCPUs (Intel Xeon), summing to 3.6 min.", "r²SCAN single point, 5 runs: from 11 s (12 atoms, 400 k-points) to 31 s (24 atoms, 72 k-points, spin-polarised, light settings) on 16 vCPUs, summing to 95 s.", "r²SCAN relaxation, 2 runs (12 atoms): 19 s (189 k-points, 6 steps) and 34 s (400 k-points, 5 steps) on 16 vCPUs (Intel Xeon).", "r²SCAN single point with band energies (12 atoms, 189 k-points, bands at 160 k-points): 20 s on 16 vCPUs (Intel Xeon).", "r²SCAN single point with density of states (12 atoms, 75 k-points, 600-point k-mesh for the density of states): 9 s on 16 vCPUs (AMD EPYC).", "r²SCAN+SOC single point with density of states (12 atoms, 75 k-points, 600-point k-mesh for the density of states): 39 s on 16 vCPUs (Intel Xeon).", "Together these used 73 vCPU-minutes."]}}